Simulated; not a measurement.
{"formula": "CsTl2TeSe", "space_group": "P2_1/m", "property": "electric field gradients and quadrupole couplings", "method": {"name": "r²SCAN+rVV10", "program": "dft", "known_error": "In our tests on 74 crystals, 83 quadrupole couplings of various elements lay typically 10% from the measured ones, and within 25% four times in five, though small ones can be far off."}, "notes": ["The gradients are for atoms at rest. Vzz is the tensor's principal value of largest size. A coupling is the size of eQVzz/h, for the isotope's tabulated quadrupole moment Q (Stone, IAEA, INDC(NDS)-0833, 2021). A site's number counts its element's sites in the structure's order.", "Spin–orbit coupling is left out, which can move the gradients at and beside Tl and Te. In our tests it moved some heavy elements' by next to nothing, and Bi's in Bi₂Se₃ by over half.", "We haven't compared a gradient at Tl1 and Tl2 with measurement, so the known error doesn't cover it."], "caution": "Some of these results are doubtful; see the notes after them.", "structure": {"cell": {"a": 8.053, "b": 5.475, "c": 8.645, "beta": 89.53}, "sites": [["Cs", "2e", 0.0027, 0.25, 0.2897], ["Tl", "2e", 0.3365, 0.25, 0.9353], ["Tl", "2e", 0.5053, 0.25, 0.3329], ["Te", "2e", 0.7237, 0.25, 0.9263], ["Se", "2e", 0.2851, 0.25, 0.6167]], "relaxed_in": "r²SCAN+rVV10", "starting_structure": "a calculated one from the Alexandria database"}, "values": {"sites": {"Cs": {"Vzz_1e21_V_per_m2": 2.68, "asymmetry": 0.54, "Vzz_axis": "at 68° to its shortest bond (to Se)", "isotope": "133Cs", "quadrupole_coupling_size_MHz": 0.222, "highest_NQR_line_MHz": 0.046}, "Tl1": {"Vzz_1e21_V_per_m2": 15.9, "asymmetry": 0.49}, "Tl2": {"Vzz_1e21_V_per_m2": -10.2, "asymmetry": 0.99}, "Te": {"Vzz_1e21_V_per_m2": 39.1, "asymmetry": 0.57}, "Se": {"Vzz_1e21_V_per_m2": 18.2, "asymmetry": 0.38}}}, "ground_state": {"method": "r²SCAN+rVV10", "program": "dft", "energy_above_hull_meV_per_atom": 49, "magnetic_order": "none"}, "notes_on_the_results": {"notes": ["At Tl1, Tl2, Te and Se, a coarser mesh of k-points may change the gradient by up to a quarter, or by 0.04 × 10²¹ V/m² where it is small.", "Where the asymmetry is near 1, Vzz's sign and axis say little."]}, "run_times": {"this_property": ["r²SCAN+rVV10 single point with electric field gradients, 2 runs (10 atoms): 39 s (480 k-points) and 75 s (1,000 k-points) on 16 vCPUs (Intel Xeon)."]}}